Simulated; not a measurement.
{"formula": "SnV6O12", "space_group": "R-3", "property": "magnetocrystalline anisotropy and orbital moments", "method": {"name": "r²SCAN with spin–orbit coupling, by second variation with a local stand-in for r²SCAN's exchange–correlation kernel in the spins' response", "program": "dft", "known_error": "On 20 ferromagnetic metals in our tests, given their measured structures and orders, it had the measured easy direction for 15 and the anisotropy constant within a factor of two for 10, but another order can reverse its sign."}, "notes": ["These values belong to the calculated collinear order, which may well not be the real one, and another order would have others.", "The finest k-mesh has 2,000 points, with 112 empty bands and a smearing of 0.1 eV.", "The remaining notes are on the crystal's structure and ground state.", "r²SCAN+U can choose the wrong magnetic order, or give one to a crystal that really has none."], "caution": "The crystal's structure or ground state is in some doubt; see the notes after the results.", "structure": {"cell": {"a": 8.962, "c": 8.237}, "sites": [["Sn", "3a", 0, 0, 0], ["V", "18f", 0.0355, 0.7863, 0.6434], ["O", "18f", 0.0208, 0.8136, 0.8786], ["O", "18f", 0.0293, 0.8186, 0.3866]], "relaxed_in": "r²SCAN+U (U = 1 eV on V)", "starting_structure": "a calculated one from the Alexandria database"}, "values": {"anisotropy_constant_MJ_per_m3": null}, "ground_state": {"method": "r²SCAN+U", "program": "dft", "energy_above_hull_meV_per_atom": 61, "magnetic_order": "ferromagnetic", "kind_of_order_is_decided_in_this_method": false}, "notes_on_the_results": {"notes": ["None of the figures below is given as a value, since it is an oxide or a halide that comes out as a metal, which is often false and then spoils the anisotropy.", "Spin–orbit coupling is added to the collinear state by second variation. In r²SCAN the spin moments within atomic spheres are V 1.34 μB. This calculation leaves out the U, so its moments and gap differ from the ground state's. The net spin moment gives μ₀M = 0.61 T.", "The spins come out lying in the plane at right angles to c. Along c they cost 0.0227 meV per magnetic atom more, so K = −0.114 MJ/m³, to within about 0.011 from the k-points and their smearing.", "Orbital moments within atomic spheres, in second variation, with the spins along c and then along a, and positive where parallel to the atom's spin: V −0.027 and −0.028 μB.", "The remaining notes are on the crystal's structure and ground state.", "The search of magnetic orders also led to another form, with space group R-3 and 10.14 Å³ per atom, which is 5 meV per atom lower.", "The magnetic order is undecided, since the lowest states are too close to rank with confidence.", "The crystal comes out as a metal with its U, which suits insulators: a U favours moments, and an order of charges or orbitals that would open a gap can be missed."]}, "run_times": {"this_property": ["r²SCAN single point with force-theorem magnetic anisotropy, 2 runs (19 atoms, 250 k-points, spin-polarised): 57 s and 2.9 min (2,000-point k-mesh for the non-self-consistent bands) on 16 vCPUs (AMD EPYC).", "pymatgen, Ewald sums of magnetic dipoles: 2 s on 4 vCPUs (AMD EPYC).", "Together these used 61 vCPU-minutes."]}}